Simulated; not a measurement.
{"formula": "Cu4AuZn4", "space_group": "I4/mmm", "property": "electric field gradients and quadrupole couplings", "method": {"name": "r²SCAN", "program": "dft", "known_error": "These runs use's own PAW data, which differ from the ground state's."}, "notes": ["The gradients are for atoms at rest. Vzz is the tensor's principal value of largest size. A coupling is the size of eQVzz/h, for the isotope's tabulated quadrupole moment Q (Stone, IAEA, INDC(NDS)-0833, 2021).", "Spin–orbit coupling is left out, which can move the gradients at and beside Au. In our tests it moved some heavy elements' by next to nothing, and Bi's in Bi₂Se₃ by over half."], "caution": "Some of these results are doubtful; see the notes after them.", "structure": {"cell": {"a": 7.989, "c": 3.707}, "sites": [["Cu", "8h", 0.3274, 0.3274, 0], ["Au", "2a", 0, 0, 0], ["Zn", "8i", 0.3303, 0, 0]], "relaxed_in": "r²SCAN", "starting_structure": "a calculated one from the Alexandria database"}, "values": {"sites": {"Cu": {"Vzz_1e21_V_per_m2": 1.74, "asymmetry": 0.7, "isotope": "63Cu", "quadrupole_coupling_size_MHz": 9.26, "highest_NQR_line_MHz": 4.99}, "Au": {"Vzz_1e21_V_per_m2": -3.28, "asymmetry": 0.0, "Vzz_axis": "along c", "isotope": "197Au", "quadrupole_coupling_size_MHz": 43.4, "highest_NQR_line_MHz": 21.7}, "Zn": {"Vzz_1e21_V_per_m2": -1.18, "asymmetry": 0.84, "isotope": "67Zn", "quadrupole_coupling_size_MHz": 3.49, "highest_NQR_line_MHz": 0.947}}}, "ground_state": {"method": "r²SCAN", "program": "dft", "energy_above_hull_meV_per_atom": 36, "magnetic_order": "none"}, "notes_on_the_results": {"notes": ["By Löwdin's projections in the DFT code, Au's d orbitals hold 9.76 electrons, and dxy + dx²−y² − (dxz + dyz)/2 − dz² is −0.01, with z along the axis of Vzz. These counts move charge from anions to cations, so they compare only between sites with like neighbours, and to about 0.03 electron. A positive imbalance makes Vzz more positive, but uneven p orbitals, which aren't counted, often outweigh it.", "The gradient at Au is less sure than the known error says. Those of linear gold(I) were 11 to 38% too small, and those of square-planar gold(III) up to 1.9 mm/s off, most of all where the measured one is near zero.", "At Cu and Zn, a coarser mesh of k-points may change the gradient by up to a quarter, or by 0.04 × 10²¹ V/m² where it is small.", "Where the asymmetry is near 1, Vzz's sign and axis say little."]}, "run_times": {"this_property": ["r²SCAN single point with electric field gradients (9 atoms, 3,993 k-points): 42 s on 4 vCPUs (Intel Xeon).", "r²SCAN single point with electric field gradients on a coarser k-mesh as a check (9 atoms, 1,536 k-points): 39 s on 4 vCPUs (Intel Xeon).", "r²SCAN single point (9 atoms, 1,029 k-points): 68 s on 4 vCPUs (Intel Xeon).", "Together these used 9.9 vCPU-minutes."]}}